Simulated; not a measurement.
{"formula": "Tl3CdNi2F9", "space_group": "P-3m1", "property": "magnetic ground state among collinear orders", "method": {"name": "r²SCAN+U (U = 2.4 eV on Ni)", "program": "dft", "known_error": "On oxides and halides with a U in our tests, it told rightly whether a magnet has a net moment or is an antiferromagnet in 158 of 184, missed measured ordered moments by 0.3 μB on average, and gave an order to 10 of 11 that really have none. Its competing phases and elements may have used any of our builds. Put on one zero, their energies agreed within 0.13 meV per atom in nine of ten, but about one magnetic run in fifty ended in another state."}, "notes": ["The moments are spins alone, and a site's is that within a sphere whose radius is about 0.4 of its atom's shortest bond.", "The values with spin–orbit coupling rest on a further run, with no atom moved and the spins started along c. All the others leave it out.", "In our tests on five chlorides and bromides, the gap in r²SCAN with a U was up to 1.5 eV too narrow. We have tested no fluoride, whose gap may be several eV too narrow."], "caution": "Some of these results are doubtful; see the notes after them.", "values": {"magnetic_order": "antiferromagnetic", "kind_of_order_is_decided_in_this_method": true, "net_moment_μB_per_formula_unit": 0.0, "site_moments_μB": {"Ni": [1.75, -1.75]}, "with_spin_orbit": {"sizes_of_spin_moments_μB": {"Ni": 1.74}}, "without_it_on_the_same_k_points": {"sizes_of_spin_moments_μB": {"Ni": 1.75}}, "list_of_orders": [{"order": "the ground state's order (spins opposed in all of the Ni–Ni pairs at 4.11 Å and all at 6.05 Å)", "energy_meV_per_magnetic_atom": -29}, {"order": "spins opposed in all of the Ni–Ni pairs at 4.11 Å and none at 6.05 Å", "energy_meV_per_magnetic_atom": -28}, {"order": "spins opposed in 2/3 of the Ni–Ni pairs at 4.11 Å and 2/3 at 6.05 Å", "energy_meV_per_magnetic_atom": -21}, {"order": "spins opposed in 2/3 of the Ni–Ni pairs at 4.11 Å and 1/3 at 6.05 Å", "energy_meV_per_magnetic_atom": -20}, {"order": "parallel spins", "energy_meV_per_magnetic_atom": 0}]}, "structure": {"cell": {"a": 5.909, "c": 7.281}, "sites": [["Tl", "1a", 0, 0, 0], ["Tl", "2d", "1/3", "2/3", 0.3276], ["Cd", "1b", 0, 0, 0.5], ["Ni", "2d", "1/3", "2/3", 0.8439], ["F", "3e", 0.5, 0, 0], ["F", "6i", 0.1747, 0.8253, 0.6815]], "relaxed_in": "r²SCAN+U (U = 2.4 eV on Ni)", "starting_structure": "a calculated one from the Alexandria database"}, "ground_state": {"method": "r²SCAN+U", "program": "dft", "energy_above_hull_meV_per_atom": 0}, "notes_on_the_results": {"notes": ["By their coarse meshes of k-points, the list's energies can be several meV off.", "Spins are opposed in all of the Ni–Ni pairs at 4.10 Å and in none at 5.91 Å. The spins form alternating (001) layers, 2.3 to 5.0 Å apart. The pairs that F bridges at over 140° are Ni–F–Ni at 4.10 Å (180°), all opposed.", "This is the lowest state found from nine collinear starts. The list's distances and energies, per Ni, are from rougher runs with fewer k-points, on the structure relaxed from parallel spins. With the two compared states relaxed and with the full k-points, this state lies 29 meV per Ni below parallel spins. The list leaves out further states, from −11.5 up."]}}